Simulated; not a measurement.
{"film": "amorphous In–Ga oxide (In:Ga = 1:5)", "defect": "one added O", "series": "Added O atoms in amorphous In–Ga oxide (In:Ga = 1:5), from site to site", "method": "Plane-wave PAW DFT in our DFT code, at the one k-point (¼, ¼, ¼) and at the film's own fixed lattice. r²SCAN found the structures, with the middle of a smooth cutoff at 330 eV in the searches and then at 540 eV. HSE06, DD-PBE0 and HISS are single points at those structures, at 510 eV. DD-PBE0 has 1/ε∞ = 0.298 of exact exchange, by the film's calculated ε∞, and HISS is a double range-separated hybrid. An even number of electrons was relaxed without spin, and then tested for a lower magnetic state in r²SCAN, but in the hybrids only at a peroxide's saddles with a narrow gap. \"HSE06, relaxed\" is no single point, but has each structure converged again in HSE06. At each charge DFT relaxed starting structures about the site. Where a first round of those gave a form of the wanted sort, with an even number of electrons, a learned potential proposed more. The lowest form of that sort was taken, which needn't be the lowest in the cell. Where hops were searched, it then settled, step by step, into any lower minimum that it reaches with its charge kept, either over less than 0.2 eV or, if that minimum is no hop away, by a way no higher than its lowest hop. The film wasn't annealed about it. At −2 the added O is an oxide ion like the rest, and is taken to be the one that is left over when all O are matched to the perfect film's sites by the least movement. At 0 two O are bonded, as a peroxide. The first starts lay within about 3.5 Å of the chosen O, and were followed wherever they relaxed to. The charge −1, which has one hole within 4.2 Å of the added O, was searched from their forms. A single hole counts as trapped if two atoms have at least 0.45 of its spin in r²SCAN, by Hirshfeld's moments. r²SCAN tends to spread a hole, and to distort the film too little about it. It may find none where a hybrid would, and the hybrids' single points may bind one too weakly. That, or a missed form, would make the correlation energy U too low. So a hole was also relaxed in HSE06 directly, with the metals pushed back from one O near the defect, and the spin set there. It began from r²SCAN's lowest minimum, or from the form with no hole, and r²SCAN's starts may include its result. In \"HSE06, relaxed\", levels and comparisons between sites take the lower of the two forms, unless that hole went over 4.2 Å away. Where it's over 0.1 eV the lower, those comparisons leave out the other methods' values that involve this charge, as a film's means always do. They leave out those values in every method where HSE06's hole didn't stay at the defect, and r²SCAN's lies over 0.2 eV above one that spread or went elsewhere. A formation energy has the Fermi level at the same method's conduction edge, counts O from ½O₂ at rest, and has Kumagai and Oba's correction for a charge's images. A level (q/q′) is the Fermi level at which those charges' lowest forms tie. Unless they say otherwise, levels are counted from the same method's conduction edge in the perfect cell, with its atoms at rest, so a positive one is in the band. The valence edge is that cell's highest filled level, and a level under it means that the holes would rather be in the band. Two charges' forms may lie at different places, and what is calculated from both then includes the energy of that move. The edges are from a 2×2×2 mesh through Γ. Electrons that spread over more than a quarter of the atoms are the band's, and give no value. Atoms' charges and spins, lengths and harmonic wavenumbers are r²SCAN's, the last with all but the defect's own atoms held. A free energy adds the ideal gases, those atoms' modes and an O₂'s spin states, less the chosen O's three modes for each O of the film that those atoms include or replace, and no other change in the film's vibrations or edges. To see whether the glass itself had relaxed, each of r²SCAN's forms was undone and relaxed, which can miss a gain. A form one hop away wasn't, and may include one. It's the end of a hop that was recorded, and others may end lower. In, Ga and Zn count as bonded to O, F or N within 2.65, 2.35 and 2.5 Å, and to Cl within 0.35 more. Two anions are bonded within 2.1 Å, or 2.3 with Cl. A metal's count of O leaves out an added O₂. Its bond to O is broken or made if it passes that length by 0.15 Å on both sides. Coordinates are in Å from the middle of the defect's anions, or from the O that has most of a lone hole, as are a form's distances to the chosen site and to other forms. The film's change leaves out any atom that is added or taken out, with its bonds.", "film's_making": "The film is modelled by 8 cubic, periodic and stoichiometric cells of 180 atoms, with no surface and no hydrogen of their own. A learned potential cooled each from a melt, at 10 K/ps from 1,900 to 700 K, at no pressure. r²SCAN relaxed the cells to zero pressure, though a cube keeps a shear stress of about 1 GPa, and aged them: it put a vacancy (neutral, and +2) or a proton at each O, or a hydride beside each metal atom, relaxed, undid that and relaxed again, and kept any form that was over 0.04 eV lower with no O–O or metal–metal bond. A wider search can still find lower ones. A sputtered or ALD film isn't made so, and its structure may differ.", "known_errors": "At 30 sites of ten such defects in three compositions, r²SCAN's search was repeated with up to twice the starts and other random shakes. Of their 55 forms, 51 kept their energy within 0.05 eV. The other four differed by 0.3 to 0.5 eV (20 to 35% of r²SCAN's mean gap), two each way, so a search can miss a lower form. In cells four times as large, relaxed again in r²SCAN at the lower cutoff and with no new search, 55 formation energies moved by 0.13 eV, and 39 levels by 0.12 (root mean squares; both about 9% of that gap). Those of charged added O, of two holes and of two trapped electrons moved by up to 0.5. At the same structures, 16 r²SCAN levels differed in VASP by 0.04 eV, and 47 formation energies by 0.08 (root mean squares; 3 and 6% of that gap). From each method's conduction edge, 27 two-electron levels of added O, and of N, F or Cl in an O's place, lay on average 0.60 eV higher in r²SCAN than in the RPA with G₀W₀'s edge, and 0.42 higher in HSE06 (20 and 14% of G₀W₀'s gap). DD-PBE0's and HISS's differed from the RPA's by 2 and 4% of it (root mean squares).", "lab_check": "No energy or level of this defect in an amorphous film was compared with a measurement, so those and their trends with composition are unchecked. We found no sound measured energy of a peroxide of In, Ga or Zn. In crystals, the enthalpies of making Li₂O₂, SrO₂ and BaO₂ from their metals' oxides and O₂ were compared with measured ones, at 298 K and with r²SCAN's harmonic modes. HSE06's were too high by 0.29 eV for each added O (a root mean square; 49% of their size), which misses our bar of 0.2 eV, DD-PBE0's by 49%, HISS's by 41% and r²SCAN's by 27%. HSE06's changes between metals were off by 17% of the measured changes, within our bar of 50%. HSE06's gap of amorphous InGaZnO₄ is 21% under measured ones, and DD-PBE0's and HISS's are 8 to 9% over.", "cell": {"atoms": "In12 Ga60 O108", "side_Å": 12.97, "film's_density_g/cm³": 5.5}, "site": "cell 1, site 114, an O that was chosen at random, apart from its cell's others", "cell's_gap_eV": {"r²SCAN": 2.09, "HSE06": 3.2, "DD-PBE0": 4.38, "HISS": 4.18, "HSE06, relaxed": 3.23}, "calculated_static_permittivity_in_the_correction": 11.8, "charges": [{"charge": "0", "starting_structures": "45", "it_is": "a peroxide ion", "bonds": ["O–O at 1.466 Å"], "its_anions": [{"atom": "O", "its_metals_(and_how_many_O_each_has)": "Ga at 2.00 Å (5 O), Ga at 2.09 Å (5 O)", "Bader_charge_e": -0.68}, {"atom": "O", "its_metals_(and_how_many_O_each_has)": "Ga at 1.87 Å (4 O), Ga at 1.99 Å (5 O)", "Bader_charge_e": -0.74}], "from_the_chosen_site_Å": 2.22, "film's_change": {"furthest_move": "O by 1.05 Å", "move_over_0.5_Å": "4 O and 1 Ga", "bonds_broken": "3 Ga–O", "bonds_made": "2 Ga–O"}, "atoms_within_3.5_Å_xyz": "O 0.25 0.22 -0.65; O -0.25 -0.22 0.65; Ga -1.99 -0.88 0.50; Ga 0.24 2.21 -0.40; Ga 1.20 0.07 1.99; Ga -0.41 -0.89 -2.30; O 1.24 1.82 1.28; O -2.06 -0.93 -1.31; O 2.21 -1.37 1.23; O -1.51 2.61 0.10; O -1.50 -2.52 1.23; O 0.48 2.20 -2.30; O 1.21 -0.59 -3.10; O 0.01 -0.79 3.32", "its_own_atoms'_wavenumbers_cm⁻¹": [900, 665, 462, 340, 272, 206], "formation_energy_eV": {"r²SCAN": 0.92, "HSE06": 1.13, "DD-PBE0": 1.13, "HISS": 1.12, "HSE06, relaxed": 1.12}, "to_add_for_a_free_energy_eV": {"against": "0.2 bar of O₂"}}, {"charge": "−1", "starting_structures": "16", "its_anions": [{"atom": "O", "its_metals_(and_how_many_O_each_has)": "Ga at 1.89 Å (5 O), Ga at 1.96 Å (5 O), In at 2.23 Å (6 O)", "Bader_charge_e": -1.05, "spin": 0.39}], "atoms_with_at_least_0.1_of_the_hole's_spin": [{"atom": "O", "its_metals_(and_how_many_O_each_has)": "Ga at 1.85 Å (4 O), Ga at 2.11 Å (5 O), In at 2.13 Å (6 O)", "Bader_charge_e": -1.05, "spin": 0.41, "is_the_defect's_own_atom": false}, {"atom": "O", "its_metals_(and_how_many_O_each_has)": "Ga at 1.89 Å (5 O), Ga at 1.96 Å (5 O), In at 2.23 Å (6 O)", "Bader_charge_e": -1.05, "spin": 0.39, "from_the_first_Å": 2.28, "is_the_defect's_own_atom": true}, {"atom": "O", "its_metals_(and_how_many_O_each_has)": "Ga at 1.86 Å (4 O), Ga at 1.88 Å (5 O), Ga at 1.96 Å (5 O)", "Bader_charge_e": -1.25, "spin": 0.1, "from_the_first_Å": 4.7, "is_the_defect's_own_atom": false}], "from_the_chosen_site_Å": 5.89, "film's_change": {"furthest_move": "Ga by 0.97 Å", "move_over_0.5_Å": "1 Ga and 5 O", "bonds_broken": "1 In–O and 2 Ga–O", "bonds_made": "1 Ga–O"}, "atoms_within_3.5_Å_xyz": "O 0.00 0.00 0.00; Ga 1.50 0.98 0.62; Ga -0.11 -1.14 -1.59; In -0.52 -1.57 1.49; O 0.37 0.22 2.24; O 0.00 0.63 -2.43; O -0.82 -2.53 -0.36; O 2.50 1.10 -1.01; O -0.65 2.91 -0.26; O 1.44 -2.11 -1.57; O 1.71 -2.51 1.16; O -2.44 -0.81 2.01; O 2.96 0.33 1.65; O 1.85 2.85 0.77", "formation_energy_eV": {"r²SCAN": 0.11, "HSE06": 0.35, "DD-PBE0": -0.11, "HISS": 0.04, "HSE06, relaxed": 0.29}, "of_which_the_images'_correction_in_r²SCAN_eV": 0.1, "the_hole_as_it_relaxed_in_HSE06_directly,_with_that_method's_lengths_and_spins": {"its_anions": [{"atom": "O", "its_metals_(and_how_many_O_each_has)": "Ga at 1.84 Å (4 O), Ga at 1.99 Å (5 O), In at 2.16 Å (6 O)", "spin": 0.25}], "atoms_with_at_least_0.1_of_the_hole's_spin": [{"atom": "O", "its_metals_(and_how_many_O_each_has)": "Ga at 1.86 Å (4 O), In at 2.14 Å (6 O)", "spin": 0.66, "is_the_defect's_own_atom": false}, {"atom": "O", "its_metals_(and_how_many_O_each_has)": "Ga at 1.84 Å (4 O), Ga at 1.99 Å (5 O), In at 2.16 Å (6 O)", "spin": 0.25, "from_the_first_Å": 2.27, "is_the_defect's_own_atom": true}], "from_the_chosen_site_Å": 6.07, "from_the_other_charges'_forms_Å": {"0": 4.8, "−2": 0.2}, "film's_change": {"furthest_move": "Ga by 0.97 Å", "move_over_0.5_Å": "1 Ga and 5 O", "bonds_broken": "1 In–O and 2 Ga–O", "bonds_made": "1 Ga–O"}, "formation_energy_eV": {"HSE06, relaxed": 0.3}}}, {"charge": "−2", "starting_structures": "39", "it_is": "an oxide ion", "its_anions": [{"atom": "O", "its_metals_(and_how_many_O_each_has)": "Ga at 1.83 Å (5 O), Ga at 1.88 Å (5 O), In at 2.10 Å (6 O)", "Bader_charge_e": -1.29}], "from_the_chosen_site_Å": 5.87, "film's_change": {"furthest_move": "Ga by 0.98 Å", "move_over_0.5_Å": "1 Ga and 6 O", "bonds_broken": "1 In–O and 2 Ga–O", "bonds_made": "2 Ga–O"}, "atoms_within_3.5_Å_xyz": "O 0.00 0.00 0.00; Ga -0.11 -0.96 -1.55; Ga 1.37 1.06 0.72; In -0.47 -1.33 1.56; O 0.44 0.39 2.41; O -0.02 0.78 -2.49; O -0.77 -2.50 -0.26; O 2.42 1.22 -0.96; O 1.40 -2.02 -1.60; O -0.69 3.02 -0.23; O 1.74 -2.39 1.20; O -2.46 -0.69 2.05; O 2.99 0.49 1.63", "its_own_atoms'_wavenumbers_cm⁻¹": [716, 541, 280], "highest_filled_Kohn–Sham_level,_where_it's_over_the_valence_edge_and_lies_at_the_defect,_from_the_conduction_edge_eV": {"r²SCAN": -1.46, "HSE06": -2.54, "DD-PBE0": -3.71, "HISS": -3.49, "HSE06, relaxed": -2.58}, "formation_energy_eV": {"r²SCAN": -1.38, "HSE06": -1.59, "DD-PBE0": -2.59, "HISS": -2.5, "HSE06, relaxed": -1.65}, "of_which_the_images'_correction_in_r²SCAN_eV": 0.46, "to_add_for_a_free_energy_eV": {"against": "0.2 bar of O₂"}}], "between_the_charges'_forms_in_r²SCAN_Å": {"0 and −1": 4.7, "0 and −2": 4.7, "−1 and −2": 0.1}, "levels_from_the_conduction_edge_eV": {"(0/−2)": {"r²SCAN": -1.15, "HSE06": -1.36, "DD-PBE0": -1.86, "HISS": -1.81, "HSE06, relaxed": -1.39}, "(0/−1)": {"r²SCAN": -0.81, "HSE06": -0.77, "DD-PBE0": -1.24, "HISS": -1.08, "HSE06, relaxed": -0.83}, "(−1/−2)": {"r²SCAN": -1.49, "HSE06": -1.94, "DD-PBE0": -2.49, "HISS": -2.54, "HSE06, relaxed": -1.94}}, "those_levels_over_the_valence_edge_eV": {"(0/−2)": {"r²SCAN": 0.94, "HSE06": 1.84, "DD-PBE0": 2.52, "HISS": 2.37, "HSE06, relaxed": 1.84}, "(0/−1)": {"r²SCAN": 1.28, "HSE06": 2.42, "DD-PBE0": 3.15, "HISS": 3.1, "HSE06, relaxed": 2.4}, "(−1/−2)": {"r²SCAN": 0.6, "HSE06": 1.26, "DD-PBE0": 1.89, "HISS": 1.64, "HSE06, relaxed": 1.29}}, "correlation_energy_U,_the_second_electron's_level_less_the_first's_eV": {"r²SCAN": -0.68, "HSE06": -1.16, "DD-PBE0": -1.25, "HISS": -1.45, "HSE06, relaxed": -1.12}, "stablest_of_these_charges_at_the_conduction_edge,_before_any_hop": {"r²SCAN": "−2", "HSE06": "−2", "DD-PBE0": "−2", "HISS": "−2", "HSE06, relaxed": "−2"}, "those_methods_agree_on_it": true, "notes": ["At charge −2, this is the form into which it settled while its hops were searched, 0.54 eV under the first search's lowest in r²SCAN.", "At charge 0, this is the form into which it settled while its hops were searched, 0.12 eV under the first search's lowest in r²SCAN.", "At charge 0, the film doesn't go back once the defect is undone, but in r²SCAN stays 0.20 eV over where it began."], "note_on_the_runs": "A run of rough relaxations has up to four, with the time of all and the steps of the longest.", "run_times": ["rough r²SCAN relaxations of a search, in our DFT code, 48 runs (180 to 181 atoms): 114 to 1,264 s each on 4 vCPUs (AMD EPYC, AMD EPYC 9755, Intel Xeon).", "relaxations with a learned potential, and not DFT, 2 runs (181 atoms): 7 to 8 s each on one shared H100.", "r²SCAN relaxation and single point, in our DFT code, 9 runs (180 to 181 atoms): 238 to 657 s each on 8 vCPUs (AMD EPYC, AMD EPYC 9755, Intel Xeon, Intel Xeon 6975P-C).", "single points in HSE06, DD-PBE0, HISS, with the search for lower states, in our DFT code, 6 runs (181 atoms): 38 to 120 s each on one H100.", "HSE06 relaxation and single point, in our DFT code, 8 runs (181 atoms): 21 to 62 s each on one H100.", "r²SCAN force constants by finite differences, in our DFT code, 5 runs (180 to 181 atoms): 231 to 1,039 s each on 8 vCPUs (AMD EPYC, AMD EPYC 9755, Intel Xeon, Intel Xeon 6975P-C).", "the molecule O₂ in each method, in our DFT code (2 atoms): 52 s on one H200.", "rough r²SCAN relaxations of a search, in our DFT code (180 atoms): 7 s on one H200.", "r²SCAN relaxation and single point, in our DFT code (180 atoms): 11 s on one H200.", "single points in HSE06, DD-PBE0, HISS, with the search for lower states, in our DFT code (180 atoms): 41 s on one H200.", "HSE06 relaxation and single point, in our DFT code (180 atoms): 24 s on one H200.", "single points in r²SCAN, HSE06, DD-PBE0, HISS, with the search for lower states, in our DFT code (180 atoms): 135 s on one H200.", "single points in HSE06, with the search for lower states, in our DFT code (180 atoms): 35 s on one H200."]}